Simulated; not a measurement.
{"step": "MoO2Cl2* → MoOCl2* + O*", "covered_by": "Al*, 16 in the cell, or 14.3 a nm²", "face": "Mo(110)", "about": "Part of a network of reactions for the thermal atomic layer deposition of Mo on itself. The slab was cut from the crystal at rev-vdW-DF2's lattice (a = 3.149 Å), and is 6.7 Å thick, with its lowest 50% of atoms held. In rev-vdW-DF2's tests of this slab with Cl, CO and an adatom, a finer k-mesh than the energies' moved an energy of adsorption by up to 0.03 eV (1.5%), a wider cell (where the site was the same) by 0.02 eV (0.8%), and more held layers by 0.02 eV (0.9%), where the percentages are of those energies' mean size. ", "method": "Plane-wave PAW DFT in our DFT code. rev-vdW-DF2 made the structures and vibrations, from starts that learned potentials proposed, and r²SCAN+rVV10, optB88-vdW and RPBE are single points on those structures. optB88-vdW is close kin to rev-vdW-DF2, so their agreement shows little. RPBE has no dispersion, so it binds large fragments too weakly, to the slab and to each other. A star marks what is adsorbed. Energies are electronic, with no zero-point energy unless they say so. PET-MAD ran with D3 dispersion. The slab is Mo64, with its lowest 32 atoms held, in a cell of 1.12 nm² by 25 Å, with a dipole correction. Its k-mesh is 2×2 shifted for structures and 3×3 for energies, which are extrapolated from a Gaussian smearing of 0.2 eV. Each energy had a search for lower electronic states. rev-vdW-DF2's also tested for a magnet, and the other methods have spin only where it found one. In a bond or a structure the slab's atoms are marked (s) and the layer's (l), and z is from the slab's highest atom under the layer alone. Atoms count as bonded within 1.22 times the sum of their covalent radii plus 0.1 Å, and hollows of different stacking aren't told apart. Wavenumbers are with the slab held still, so by the reduced mass the stretch of a bond to one of its atoms is too low, by up to about half where that atom is much the lighter. The layer is held still too, so the stretch of a heavy atom's bond to one of its light atoms can be several times too low. The layer serves as the surface. Its atoms stay near their places in the lowest arrangement found in which all touch the slab, and none of the slab's moves by over about 1.8 Å. Each energy is taken against that layer alone. Whatever the equation names is added to the whole layer. Whether such a layer would form, or last at a process's temperature, isn't tested here. Each reactant and product is at its lowest found, in a cell of its own with the whole layer.", "the_layer_alone_in_rev-vdW-DF2": {"copies_by_their_bonds": {"Al to 3 Mo": 16}, "contacts_of_bonding_length_between_copies": {"Al–Al": 48}}, "search": "The learned potential PET-MAD began 18 scans and 40 guesses with the bonds half made, and refined the lowest. DFT tried 2 of its lowest paths, and a lower one may exist. Moves between sites are taken to be faster than the step.", "known_errors": ["Against 15 barriers of small molecules on Ru, Rh, Ir and NiAl, derived from measurements (three are those of functionals that match molecular beams, one of them RPBE), the mean absolute error was 0.41 eV (46% of the mean size) in rev-vdW-DF2, 0.50 (55%) in r²SCAN+rVV10, 0.35 (39%) in optB88-vdW and 0.16 (18%) in RPBE. On average rev-vdW-DF2 put the 7 from the gas 0.56 eV (77%) too low, the 5 splittings on the surface 0.29 eV (31%) too low and the 3 recombinations 0.28 eV (22%) too high. In rev-vdW-DF2, 29 differences between them of over 0.2 eV (0.87 on average) were 58% off, and 86% had the right sign. So rev-vdW-DF2 missed our pass mark (0.2 eV and 25%, with differences under 50% off and 85% right in sign). RPBE met it. Trends between faces are barely tested. No measured case had a halogen, a precursor or a large ligand, or was on Mo or a silicide.", "In all 26 whole reactions that were checked against tabulated enthalpies (of metal halides, carbonyls and RuO₄), all four methods put the way from the gaseous precursor to the film too far uphill, by a mean 1.6 to 1.9 eV a molecule (47% to 57% of the mean size). Their spread doesn't show this error, and how it's shared among the steps is unknown.", "That check is of clean faces. Among spectators only two values were checked, water's binding among O on Ru and CO's barrier to burning among O on Rh (with 0.44 of a layer, against the measured 0.5), and the mean absolute error was 0.18 eV (20% of the mean size) in rev-vdW-DF2, 0.33 (37%) in r²SCAN+rVV10, 0.18 (21%) in optB88-vdW and 0.27 (30%) in RPBE. These are too few for a pass.", "A lower arrangement may exist. A fragment that is no step's reactant has seldom had such a start.", "Of 161 random states and tops on covered faces, a search twice as long from another seed found one lower by over 0.1 eV for 29 (18%), by 1.12 eV at most, and only a higher one for 25. It found one for 1 of the 2 that had none.", "In 14 random cases with no spin in the narrower cells, VASP's r²SCAN+rVV10 gave the saddles' heights over their two ends within 0.008 eV of this program's on average (1.0% of their mean size), and 0.04 eV at worst."], "outcome": "The top is a saddle that was converged on DFT's forces, with a negative curvature along its mode. DFT relaxations from its two sides gave the structures before and after it. Those could stop at 0.05 eV/Å, so either may be a shelf and no true minimum.", "top_above_the_reactants_eV": {"covered": {"r²SCAN+rVV10": 1.0, "optB88-vdW": 0.54, "RPBE": 0.5}, "clean": {"rev-vdW-DF2": 0.29, "r²SCAN+rVV10": 0.36, "optB88-vdW": 0.23, "RPBE": 0.07}}, "top_above_the_free_molecule_eV": {"covered": {"rev-vdW-DF2": -3.03, "r²SCAN+rVV10": -3.68, "optB88-vdW": -3.24, "RPBE": -1.49, "range": "2.19 eV, 77% of their mean size (0.65 eV without RPBE)", "signs": "agree"}, "clean": {"rev-vdW-DF2": -4.7, "r²SCAN+rVV10": -5.21, "optB88-vdW": -4.72, "RPBE": -2.8}}, "rise_of_the_top_from_the_clean_face_eV": {"rev-vdW-DF2": 1.67, "r²SCAN+rVV10": 1.53, "optB88-vdW": 1.47, "RPBE": 1.31, "range": "0.36 eV, 24% of their mean size (0.20 eV without RPBE)", "signs": "agree"}, "rates": {"about": "By transition-state theory, at kT/h over the highest in free energy of the top and the two sides, with no tunnelling, diffusion or count of equivalent paths. Where two fragments meet, a constant is per site, and is to be multiplied by both coverages. The adsorbate's atoms vibrate harmonically on a rigid slab, with imaginary modes and those under 50 cm⁻¹ raised to that, which understates the entropy of what is loosely bound. They leave out the layer's own vibrations and the entropy of its arrangements. The products apart have no energy here, so no rise to them is counted.", "°C": [200, 300, 400], "forward": {"rev-vdW-DF2_zero_point_change_to_the_top_eV": -0.02, "rev-vdW-DF2_prefactor_over_the_top_at_300_°C_per_s": "2.4e+13", "log10_rate_constant_per_s": {"rev-vdW-DF2": [7.9, 8.9, 9.6], "r²SCAN+rVV10": [2.9, 4.8, 6.1], "optB88-vdW": [7.9, 8.8, 9.5], "RPBE": [8.3, 9.2, 9.8], "range": [5.4, 4.4, 3.7], "range_without_RPBE": [5.0, 4.1, 3.5]}}, "from_the_gas": {"about": "Of an ideal gas that is trapped at every collision, and then either leaves or takes this step, on 15 sites a nm².", "collisions_per_site_and_s_at_10_Pa": [5700.0, 5200.0, 4800.0], "log10_chance_per_collision": {"rev-vdW-DF2": [0.0, 0.0, 0.0], "r²SCAN+rVV10": [0.0, 0.0, 0.0], "optB88-vdW": [0.0, 0.0, 0.0], "RPBE": [0.0, 0.0, 0.0], "range": [0.0, 0.0, 0.0], "range_without_RPBE": [0.0, 0.0, 0.0]}}}, "in_rev-vdW-DF2": {"apart": {"MoO2Cl2*": "Mo to 4 Al; Cl to 1 Al (×2); O to 2 Al (×2)"}, "along_the_path": {"before": {"eV_against_the_top_on_the_structures_mesh": -0.15, "parting_Mo1–O5_Å": 2.25, "bonded": "Mo to 4 Al; Cl to 1 Al; O to 3 Al; O to 2 Al"}, "top": {"eV_against_the_top_on_the_structures_mesh": 0.0, "parting_Mo1–O5_Å": 2.86, "bonded": "Mo to 4 Al; Cl to 1 Al; O to 3 Al; O to 2 Al"}, "after": {"eV_against_the_top_on_the_structures_mesh": -0.69, "parting_Mo1–O5_Å": 3.71, "bonded": "Mo to 4 Al; Cl to 1 Al; O to 3 Al (×2)"}}, "at_the_top": {"bonds_to_the_slab_Å": {"Mo1–Al(l)": [2.62, 2.63, 2.69, 2.85], "Cl2–Al(l)": [2.64], "O4–Al(l)": [1.89, 1.9, 2.01], "O5–Al(l)": [1.76, 1.78]}, "own_bonds_Å": {"Mo1–Cl2": 2.39, "Mo1–Cl3": 2.27, "Mo1–O4": 2.16}, "bader_charge_e": -4.33, "bader_charges_e": {"Mo1": 0.12, "Cl2": -0.63, "Cl3": -0.51, "O4": -1.68, "O5": -1.64}, "work_function_eV": {"the_layer_alone": 4.59, "with_it": 5.02}, "moment_of_the_cell_μB": 0.99, "wavenumbers_cm-1": "76i 42 49 66 98 112 123 165 298 364 380 398 432 513 563", "structure_Å": "Mo1 0.00 0.00 4.09; Cl2 -2.28 0.35 4.69; Cl3 0.97 -1.37 5.63; O4 -0.28 2.00 3.32; O5 2.43 1.38 3.49; Al(l) -1.26 -1.41 2.26; Al(l) -1.76 1.36 2.31; Al(l) 1.36 -1.32 2.18; Al(l) 1.17 1.43 2.24; Al(l) -0.19 3.72 2.29; Al(l) 3.83 1.34 2.42"}}, "doubts": ["Some of these results are doubtful; see the notes after them."], "notes_on_the_results": {"doubts": ["On PET-MAD 32 of 112 starts of MoO2Cl2* broke up, so it may split as it lands. Its state is only the lowest that stayed whole.", "On PET-MAD 51 of 64 starts of MoO2Cl2* on the clean face broke up, so it may split as it lands. Its state is only the lowest that stayed whole."]}, "run_times": ["a search for a fragment's layers with the learned potential PET-MAD (82 atoms): 610 s on 16 vCPUs (AMD EPYC).", "anneals by molecular dynamics, and relaxations with a learned potential, and not DFT (80 atoms): 119 s on one shared H100.", "relaxations with a learned potential, and not DFT (80 atoms): 1 s on one shared H100.", "rev-vdW-DF2 relaxation of a slab in our DFT code, 3 runs (80 atoms): 33 to 53 s each on 16 vCPUs (AMD EPYC).", "rev-vdW-DF2 single point on a slab in our DFT code, with a search for lower electronic states, 4 runs (80 to 85 atoms): 21 to 420 s each on 16 vCPUs (AMD EPYC, Intel Xeon).", "a search for a fragment's poses with the learned potential PET-MAD (85 atoms): 878 s on 16 vCPUs (AMD EPYC).", "a search for a step's saddles with the learned potential PET-MAD (85 atoms): 841 s on 16 vCPUs (Intel Xeon).", "rev-vdW-DF2 search for a saddle and its ends in our DFT code, with the learned potential PET-MAD choosing the steps (85 atoms): 10,178 s on 16 vCPUs (Intel Xeon).", "r²SCAN+rVV10 single point on a slab in our DFT code, with a search for lower electronic states, 2 runs (80 to 85 atoms): 193 to 890 s each on 16 vCPUs (AMD EPYC, Intel Xeon).", "optB88-vdW single point on a slab in our DFT code, with a search for lower electronic states, 2 runs (80 to 85 atoms): 53 to 404 s each on 16 vCPUs (AMD EPYC, Intel Xeon).", "RPBE single point on a slab in our DFT code, with a search for lower electronic states, 2 runs (80 to 85 atoms): 50 to 375 s each on 16 vCPUs (AMD EPYC, Intel Xeon).", "rev-vdW-DF2 force constants of an adsorbate by finite differences in our DFT code (85 atoms): 1,146 s on 16 vCPUs (Intel Xeon)."]}